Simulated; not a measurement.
{"formula": "SrSe", "space_group": "Fm-3m", "property": "lattice thermal conductivity", "of": {"temperature_K": 300}, "method": {"name": "the phonons' Boltzmann equation with three-phonon, four-phonon and isotope scattering, and wave-like tunnelling between branches, on forces from r²SCAN+rVV10", "program": "The DFT code, phono3py 4.13 and FourPhonon 1.3, with our own scripts for the force constants", "known_error": "In our test of r²SCAN near 300 K on 44 crystals that are bonded in three dimensions, it lay typically 13% above single crystals' measured values and 50% above polycrystals', and one in ten was off by a factor of 2."}, "notes": ["The conductivity is a mean over directions, for the perfect lattice as it is at 0 K, whether or not that survives to this temperature.", "The force constants were fitted to the forces in 72 randomly displaced supercells, with Born charges found by perturbation theory with r²SCAN.", "The strongest bonds set the cubic forces' share, which says little of a loosely held atom.", "The carriers' medians are weighted by the heat that each mode carries, and that of the free path needn't be the product of the other two. These medians follow whichever modes still carry the heat, so more scattering can raise them.", "Branches are counted from the lowest at each wavevector.", "The phonons' mesh has 9,261 wavevectors, and a listed mode's share of the heat is that of all its equivalent wavevectors together. The modes nearest Γ also stand for the longer waves that the mesh misses, so their shares, and those of the lowest frequencies, depend on the mesh. The four-phonon rates are sampled at random, so the lifetime and share of a mode that is scattered mostly that way can be far off.", "The grains' walls are taken to scatter every phonon.", "Wavevectors q are in the reciprocal axes of the conventional cell.", "The remaining notes are on the crystal's structure and ground state.", "The gap in r²SCAN+rVV10 is typically 20 to 30% too narrow, by our tests."], "values": {"conductivity_W_per_m_K": 18, "isotopically_pure_conductivity_W_per_m_K": 19, "conductivity_in_100_nm_grains_W_per_m_K": 11, "frequency_below_which_heat_is_carried_in_100_nm_grains_cm-1": {"50%": 90, "90%": 137}, "percent_of_heat_by_the_lowest_three_branches_in_100_nm_grains": 84, "lattice_thermal_diffusivity_mm2_per_s": 13, "isochoric_heat_capacity_MJ_per_m3_K": 1.32, "heat_carriers": {"median_free_path_nm": 46, "median_speed_km_per_s": 2.2, "median_lifetime_ps": 16, "percent_of_heat_capacity_that_carries_half_the_heat": 10}, "frequency_below_which_heat_is_carried_cm-1": {"50%": 83, "90%": 130}, "percent_of_heat_by_frequency_cm-1": {"0 to 20": 8, "20 to 40": 9, "40 to 60": 10, "60 to 80": 20, "80 to 100": 23, "100 to 120": 14, "120 to 140": 10, "140 to 160": 3, "over 160": 3}, "percent_of_heat_by_branch": {"1": 33, "2": 26, "3": 30, "4": 5, "5": 3, "6": 4}, "modes_that_carry_the_most_heat": [{"branch": 3, "at": "q = (1/21, 1/21, 1/21)", "equivalent_wavevectors": 8, "frequency_cm-1": 18, "speed_km_per_s": 4.1, "lifetime_ps": 210, "percent_of_heat": 2.1}, {"branch": 1, "at": "q = (2/21, 0, 0)", "equivalent_wavevectors": 6, "frequency_cm-1": 11, "speed_km_per_s": 2.2, "lifetime_ps": 970, "percent_of_heat": 2.0}, {"branch": 2, "at": "q = (2/21, 0, 0)", "equivalent_wavevectors": 6, "frequency_cm-1": 11, "speed_km_per_s": 2.2, "lifetime_ps": 970, "percent_of_heat": 2.0}, {"branch": 1, "at": "q = (2/21, 2/21, 0)", "equivalent_wavevectors": 12, "frequency_cm-1": 16, "speed_km_per_s": 2.2, "lifetime_ps": 510, "percent_of_heat": 1.7}, {"branch": 1, "at": "q = (4/21, 2/21, 0)", "equivalent_wavevectors": 24, "frequency_cm-1": 25, "speed_km_per_s": 2.1, "lifetime_ps": 220, "percent_of_heat": 1.1}, {"branch": 1, "at": "q = (5/21, 1/7, 1/21)", "equivalent_wavevectors": 48, "frequency_cm-1": 34, "speed_km_per_s": 2.4, "lifetime_ps": 46, "percent_of_heat": 0.6}, {"branch": 3, "at": "q = (2/21, 2/21, 0)", "equivalent_wavevectors": 12, "frequency_cm-1": 31, "speed_km_per_s": 4.2, "lifetime_ps": 40, "percent_of_heat": 0.5}, {"branch": 1, "at": "q = (2/7, 2/21, 0)", "equivalent_wavevectors": 24, "frequency_cm-1": 34, "speed_km_per_s": 2.0, "lifetime_ps": 110, "percent_of_heat": 0.5}], "heat_capacity_weighted_anharmonic_linewidth_percent_of_frequency": 0.66, "cubic_forces_at_classical_thermal_displacements_percent_of_harmonic": 17, "four_phonon_percent_of_heat_carrying_phonons_scattering": 20, "tunnelling_percent_of_conductivity": 0}, "structure": {"cell": {"a": 6.243}, "sites": [["Sr", "4a", 0, 0, 0], ["Se", "4b", 0.5, 0.5, 0.5]], "relaxed_in": "r²SCAN+rVV10", "starting_structure": "a measured one from the Crystallography Open Database"}, "ground_state": {"method": "r²SCAN+rVV10", "program": "dft", "energy_above_hull_meV_per_atom": 0, "magnetic_order": "none"}, "notes_on_the_results": {"notes": ["The conductivity would be 44% higher without four-phonon scattering, and 11% lower in the relaxation-time approximation. The rise without four-phonon scattering is more than those collisions' share suggests, partly since it rests on modes with little other scattering, which are sampled coarsely.", "Our own correction for the longest sound waves, which phono3py's mesh samples poorly, gives 3% of the conductivity.", "By the fitted force constants, the lowest optical mode at Γ is 140 cm⁻¹, with 53% of its kinetic energy on Se and 47% on Sr; and the lowest mode of the waves that double the cell, at X, is 69 cm⁻¹, moving the atoms mostly across the wavevector, with 53% of its kinetic energy on Sr and 47% on Se.", "A separate calculation of its harmonic spectrum, by frozen waves, found no imaginary mode at its own wavevectors."]}, "run_times": {"this_property": ["Drawing of randomly displaced supercells: 1 s on 4 vCPUs (AMD EPYC).", "r²SCAN+rVV10 single point, 48 runs: from 8 s (24 atoms, 12 k-points) to 27 s (30 atoms, 24 k-points) on 16 vCPUs (AMD EPYC), summing to 9.7 min.", "r²SCAN+rVV10 single point, 28 runs: from 12 s (16 atoms, 12 k-points) to 25 s (26 atoms, 8 k-points) on 4 vCPUs (AMD EPYC), summing to 8.7 min.", "r²SCAN DFPT permittivity and Born charges with their ground state (2 atoms, 5×5×5 k-mesh, further k-points of its own for the field's response): 9 s on 4 vCPUs (AMD EPYC).", "phono3py and FourPhonon, phonon Boltzmann transport with three-phonon scattering and randomly sampled four-phonon processes, after a fit of force constants to given forces (2 atoms, 9,261 three-phonon q-points): 1.8 min on 16 vCPUs (AMD EPYC).", "Together these used 3.7 vCPU-hours."]}}